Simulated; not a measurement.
{"formula": "Fe4Ni7Pd", "space_group": "P-1", "property": "relaxed structure and formation energy", "method": {"name": "r²SCAN", "program": "dft", "known_error": "On magnetic metals in our tests, it missed measured formation enthalpies by 0.08 eV per atom and volumes by 2% on average. Its competing phases and elements may have used any of our builds. Put on one zero, their energies agreed within 0.13 meV per atom in nine of ten, but about one magnetic run in fifty ended in another state."}, "notes": ["A learned potential took the relaxation's first steps, and DFT finished it. No distortion of lower symmetry was looked for, except any that an order of spins or orbitals brings, so the crystal may be unstable against one.", "The hull is built from a list of measured and predicted phases of these elements, in the same method. Most of those were relaxed by a learned potential and then loosely by DFT, which in a few left the potential's cell as it was.", "In our tests the cohesive energies of 22 transition metals missed by 0.4 eV per atom on average, and a compound carries its elements' errors in proportion.", "The states at the Fermi level are averaged over about 0.1 eV.", "A label such as Fe1 counts that element's sites, in the structure's order.", "The formation energy is relative to ferromagnetic bcc Fe, ferromagnetic fcc Ni and fcc Pd (ferromagnetic in r²SCAN, unlike the real metal; the moments lower that metal by about 10 meV per Pd atom).", "Our list of phases has no other structure of this formula, so none was compared.", "r²SCAN puts the magnetic metals Cr, Fe and Co too low in energy beside many of their compounds, so one that has been made can seem unstable, most of all where that element is among its competing phases. In our tests, the formation energies of CoSb, Co₂P, Zr₂Co, HfCo₂, FeGe, FeSi and Cr₃Si lay about 0.1 to 0.2 eV per atom above measured ones, but those of Pt's alloys with Cr or Fe (CrPt₃, FePt, FePt₃ and Fe₃Pt) lay about as far below.", "r²SCAN can give a metal moments that are too large, or that the real one lacks, and can choose the wrong order."], "structure": {"cell": {"a": 4.409, "b": 5.04, "c": 6.62, "alpha": 100.76, "beta": 108.06, "gamma": 90.27}, "sites": [["Fe", "2i", 0.1793, 0.9255, 0.6713], ["Fe", "2i", 0.3265, 0.3346, 0.3363], ["Ni", "1a", 0, 0, 0], ["Ni", "2i", 0.1711, 0.4155, 0.6582], ["Ni", "2i", 0.3299, 0.8386, 0.339], ["Ni", "2i", 0.4992, 0.7553, 0.9959], ["Pd", "1c", 0, 0.5, 0]], "relaxed_in": "r²SCAN", "before_relaxation": {"source": "a calculated one from the Alexandria database", "space_group": "P-1", "cell": {"a": 4.407, "b": 5.097, "c": 6.721, "alpha": 101.05, "beta": 108.97, "gamma": 90.05}, "sites": [["Fe", "2i", 0.1741, 0.9235, 0.6706], ["Fe", "2i", 0.3335, 0.3342, 0.3371], ["Ni", "1a", 0, 0, 0], ["Ni", "2i", 0.169, 0.4153, 0.6583], ["Ni", "2i", 0.3327, 0.8394, 0.3399], ["Ni", "2i", 0.4988, 0.757, 0.9973], ["Pd", "1c", 0, 0.5, 0]]}}, "values": {"formation_energy_eV_per_atom": -0.047, "energy_above_hull_meV_per_atom": 80, "cohesive_energy_eV_per_atom": 4.66, "band_gap_eV": 0.0, "states_at_fermi_level_per_eV_per_atom": 0.72, "unenhanced_sommerfeld_coefficient_mJ_per_K2_per_mol_of_atoms": 1.71, "density_g_per_cm3": 8.97, "volume_Å3_per_atom": 11.43, "magnetic_order": "ferromagnetic", "kind_of_order_is_decided_in_this_method": true, "net_moment_μB_per_formula_unit": 17.28, "dimensions_of_bonding": 3, "is_polar": false, "nearest_neighbours_Å": {"Fe–Ni": 2.4, "Ni–Ni": 2.46, "Ni–Pd": 2.52}, "neighbours": {"Fe1": "9 Ni at 2.45 to 2.57 Å and 3 Fe (2 at 2.56 and 1 at 2.58 Å) [cuboctahedron]", "Fe2": "8 Ni at 2.40 to 2.54 Å, 3 Fe (1 at 2.53 and 2 at 2.56 Å) and 1 Pd at 2.54 Å [cuboctahedron]", "Ni1": "4 Fe (2 at 2.50 and 2 at 2.54 Å), 6 Ni (2 at 2.51, 2 at 2.53 and 2 at 2.55 Å) and 2 Pd at 2.52 Å [cuboctahedron]", "Ni2 and Ni3": "6 Fe at 2.40 to 2.57 Å, 5 Ni at 2.47 to 2.60 Å and 1 Pd at 2.56 to 2.57 Å [cuboctahedron]", "Ni4": "7 Ni at 2.46 to 2.60 Å, 3 Fe (2 at 2.48 and 1 at 2.51 Å) and 2 Pd at 2.55 and 2.56 Å [cuboctahedron]", "Pd": "10 Ni at 2.52 to 2.57 Å and 2 Fe at 2.54 Å [cuboctahedron]"}, "lowest_mixture_of_other_formulas": [{"formula": "FeNi3", "space_group": "Pm-3m", "share_of_atoms": 0.583, "formation_energy_eV_per_atom": -0.13, "structure_is_from": "the Materials Project"}, {"formula": "FeNi", "space_group": "P4/mmm", "share_of_atoms": 0.292, "formation_energy_eV_per_atom": -0.105, "structure_is_from": "the Materials Project"}, {"formula": "FePd2", "space_group": "I4/mmm", "share_of_atoms": 0.125, "formation_energy_eV_per_atom": -0.161, "structure_is_from": "Alexandria"}], "energy_above_that_mixture_meV_per_atom": 80}, "repeats": [{"of": "relaxation and ground state", "report": ["It gave no result. It was stopped before it finished."], "run_times": {"this_calculation": ["The learned potential PET-OMat, finite-difference Hessian to precondition DFT's relaxation, 2 runs (12 atoms): 8 to 10 s each on 4 vCPUs (AMD EPYC)."]}}], "run_times": {"relaxation_and_ground_state": ["The learned potential PET-OMat, first guess at the structure, which DFT may not use (12 atoms): 10 s on 4 vCPUs (AMD EPYC).", "r²SCAN single point (12 atoms, 72 k-points, spin-polarised): 45 s on 4 vCPUs (Intel Xeon).", "r²SCAN single point, 42 runs: from 15 s (12 atoms, 320 k-points, light settings) to 3.2 min (24 atoms, 336 k-points, spin-polarised) on 16 vCPUs, summing to 44 min.", "r²SCAN relaxation, 4 runs (spin-polarised): from 65 s (12 atoms, 280 k-points, 6 steps) to 2.4 min (12 atoms, 700 k-points, 5 steps) on 16 vCPUs, summing to 7.2 min.", "r²SCAN single point with band energies, 3 runs (12 atoms, 700 k-points, spin-polarised): from 2.6 min (bands at 290 k-points) to 3.6 min (bands at 289 k-points) on 16 vCPUs (Intel Xeon), summing to 9.2 min.", "Together these used 16 vCPU-hours."]}}